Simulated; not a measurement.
{"formula": "Rb2SiSe4", "space_group": "C2/m", "property": "spin–orbit splittings at the band edges", "method": {"name": "r²SCAN with spin–orbit coupling", "program": "dft", "known_error": "In our tests on 11 semiconductors with no atom heavier than tellurium, r²SCAN's split-off energies were typically 5% under the measured ones (in Carrier and Wei, arXiv:cond-mat/0403409), while its gaps are usually too narrow, and its spin splittings have had only one test against measurement (Sakano et al., arXiv:1205.3005)."}, "notes": ["The bands, and so the gap, were made self-consistent with spin–orbit coupling, with no atom moved.", "The crystal has an inversion, which with time reversal keeps every level twofold, so no band's spins are split.", "Coordinates of k are in the reciprocal axes of the conventional cell.", "The remaining notes are on the crystal's structure and ground state.", "The gap in r²SCAN+rVV10 is typically 20 to 30% too narrow, by our tests."], "structure": {"cell": {"a": 14.696, "b": 7.4, "c": 9.71, "beta": 121.95}, "sites": [["Rb", "4i", 0.0921, 0, 0.354], ["Rb", "4i", 0.3427, 0, 0.2122], ["Si", "4i", 0.3401, 0, 0.7907], ["Se", "4i", 0.1784, 0, 0.7576], ["Se", "4i", 0.3738, 0, 0.5951], ["Se", "8j", 0.0921, 0.2506, 0.0398]], "relaxed_in": "r²SCAN+rVV10", "starting_structure": "a calculated one, made by putting other elements into a structure from the Materials Project or the Crystallography Open Database and relaxing it with the learned potential PET-OMat"}, "values": {"r²SCAN_gap_without_the_coupling_eV": 2.07, "r²SCAN_gap_with_the_coupling_eV": 2.06, "valence_top_at": "Γ", "conduction_bottom_at": "zone-boundary point k = (1, 0, −0.5)", "valence_spin_splitting_meV": 0, "valence_spin_splitting_coefficient_α_eV_Å": 0, "conduction_spin_splitting_meV": 0, "conduction_spin_splitting_coefficient_α_eV_Å": 0}, "ground_state": {"method": "r²SCAN+rVV10", "program": "dft", "energy_above_hull_meV_per_atom": 0, "magnetic_order": "none"}, "notes_on_the_results": {"notes": ["Without the coupling, neither edge is a threefold level that lies clear of the other bands, so no split-off energy is given."]}, "run_times": {"this_property": ["r²SCAN single point (14 atoms, 3×3×3 k-mesh): 15 s on 4 vCPUs (Intel Xeon).", "r²SCAN single point (14 atoms, 96 k-points): 6 s on 16 vCPUs (AMD EPYC).", "r²SCAN single point with band energies, 2 runs (14 atoms, 3×3×3 k-mesh): 6 s (bands at 34 k-points) and 8 s (bands at 64 k-points) on 16 vCPUs (AMD EPYC).", "r²SCAN single point with band energies (14 atoms, 3×3×3 k-mesh, bands at 11 k-points): 19 s on 4 vCPUs (Intel Xeon).", "r²SCAN+SOC single point with band energies (14 atoms, 3×3×3 k-mesh, with a search for the band edges over many further k-points): 75 s on 16 vCPUs (Intel Xeon).", "Together these used 28 vCPU-minutes."]}}